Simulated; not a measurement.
{"material": "amorphous SiO₂/largely crystalline HfO₂ with an oxide layer of 75% P and 25% Ge", "family": "dipole layers between amorphous silica and largely crystalline hafnia", "design": {"dopant": "P", "codopant": "Ge", "share": 25}, "added_cations_1e14_per_cm2": {"Ge": 1.81, "P": 5.44}, "method": "Learned potentials made this structure. NEP89 quenched the two films, and PET-MAD relaxed them, and then, with every mass set to 25 u, melted the middle of the stack at 5000 K, held it at 3200 K for 4.5 ps, cooled it to 1400 K in 9 ps and then to 100 K, and relaxed it. r²SCAN at 500 eV (PAW, Γ point, dipole correction) then relaxed it for up to 12 steps, towards 0.12 eV/Å. Atoms tagged 0 stayed where the potentials put them, and those tagged 2 moved as one body. The undoped stacks' and crystalline oxides' values were calculated beforehand in the DFT code, with the same PAW files. A threshold shift is the vacuum step of a blank, which is the same stack with a layer of HfO₂, less this stack's. In trials with P alone, no chain of bonds joined the silica to the hafnia in 3 of 16 cells. The shift of such a cell is that of two separate faces with the oxide between them, and not of a bonded gate stack.", "check_against_measurements": "This method missed its check: for six elements, differences between mean shifts were 0.32 V off, where 0.25 was allowed and predicting no change gives 0.44. That supports a large change's direction, and not its size. The other quantities are unchecked. No measured shift was compared for Ge. No measured shift was compared for P.", "limits": "There is no silicon channel, gate metal or fixed charge, and the layer was put at the interface by hand. The potentials have no explicit long-range electrostatics. PET-MAD's energies favour large dipoles more than r²SCAN's do, so it probably exaggerates differences between layers. The slab's free faces can set its gap. The melt's height is fixed by an assumed volume for each oxide, which the added thickness mostly repeats.", "note": "This is one small glass. Its step scatters from glass to glass by 0.6 to 1.2 V, depending on the layer, so only the mean of many is a prediction. A state's shares are as the DFT code divides it among the atoms, and another division would give other shares.", "zero_of_the_shifts": "The blank only adds HfO₂ to HfO₂, which should shift nothing, yet its vacuum step lies 0.26 ± 0.05 V from that of the stack with no layer, for an unknown cause. So the zero of these shifts is unsure by about that much, and those from the blank were mostly more negative than the measured ones. This layer's mean shift is negative from the blank and positive from the stack with no layer, so the calculation doesn't show which way it moves a threshold.", "threshold_shift_of_all_cells_V": {"mean": -0.185, "standard_error": 0.107, "cells": 119, "mean_from_the_stack_with_no_layer": 0.08}, "r2SCAN": {"vacuum_step_hafnia_less_silica_eV": -2.198, "slab_gap_eV": 3.77, "highest_filled_state_shares": {"Si": 0.0, "O": 0.93, "Hf": 0.01, "P": 0.05, "Ge": 0.01}, "lowest_empty_state_shares": {"Si": 0.0, "O": 0.41, "Hf": 0.59, "P": 0.0, "Ge": 0.0}, "threshold_shift_V": 0.106, "largest_force_left_eV_per_angstrom": 0.11, "dopants": {"Ge": {"effective_coordination_number": 3.9, "oxygen_bond_angstrom": 1.739, "share_of_its_oxygens_on_Si": 0.25, "share_of_its_oxygens_on_Hf": 0.38}, "P": {"effective_coordination_number": 3.89, "oxygen_bond_angstrom": 1.537, "share_of_its_oxygens_on_Si": 0.0, "share_of_its_oxygens_on_Hf": 0.73}}, "Si_O_Si_bridges": 47, "oxygens_on_one_Si": 2, "O_O_bonds": 0}, "structure_from_the_learned_potentials": {"cell_angstrom": [10.5, 10.5, 30.0], "elements": "Si O Si Si Si O O O O Si O O Si O O O O O Si O O Si O O Si Si O Si O Si O O O O Si O O Si O Si O O O Si Si O Si Si Si O Si O O O Si O O O O O O O O Si O O O O O Si O O O Hf Hf Hf Hf Hf Hf O Hf O Hf O O O O O Hf Hf O O O O Hf O O O Hf O O O O O Hf O O O O Hf Hf Hf Hf O O O O O O O O Hf O Hf O O O Hf O O O O Hf O O O O Hf O Hf O O Hf O P O Ge Ge O O O O P O P O P P O O O O P O O O O O O O O", "tags": "111101100011101111100011001001100010010001111001001111000110010000110111121221211111212122211222211112121211212212112211112112211122112222221222111111111111111111111111111", "positions_angstrom": [[9.122, 8.71, 11.773], [8.548, 10.214, 11.89], [6.476, 7.694, 11.871], [2.247, 7.204, 9.497], [8.864, 7.868, 6.339], [10.251, 1.775, 11.67], [1.586, 5.82, 10.076], [5.533, 2.681, 6.676], [7.373, 4.471, 6.036], [2.384, 2.802, 8.892], [3.382, 10.451, 12.928], [9.316, 3.891, 10.315], [4.984, 5.026, 11.687], [10.433, 10.126, 8.567], [4.56, 10.173, 10.524], [8.66, 1.175, 9.723], [9.23, 8.172, 10.23], [3.25, 1.731, 9.709], [7.998, 7.472, 9.412], [9.747, 3.645, 5.387], [7.304, 3.575, 8.48], [9.928, 2.061, 5.768], [5.824, 6.271, 12.263], [0.101, 8.77, 12.408], [4.35, 5.27, 8.796], [6.373, 3.944, 7.187], [2.247, 8.131, 10.885], [0.784, 9.171, 7.555], [3.167, 4.187, 8.677], [1.827, 5.314, 11.623], [1.07, 3.943, 11.916], [6.188, 0.344, 5.658], [8.029, 0.079, 7.503], [1.421, 7.861, 8.241], [0.126, 3.143, 10.902], [2.064, 2.247, 7.429], [4.922, 0.519, 8.01], [6.134, 2.252, 11.728], [10.311, 8.581, 6.418], [8.949, 4.845, 6.169], [3.718, 6.763, 8.876], [1.113, 6.397, 12.557], [7.984, 7.798, 12.497], [8.544, 4.491, 9.043], [4.654, 0.956, 9.547], [1.906, 10.106, 6.872], [2.13, 1.106, 6.295], [8.79, 1.19, 11.33], [5.07, 1.144, 6.51], [5.334, 5.141, 7.528], [4.772, 10.204, 12.134], [5.501, 8.818, 12.514], [5.758, 1.964, 10.164], [7.968, 5.883, 9.595], [7.746, 10.481, 5.897], [3.649, 1.097, 5.712], [9.071, 6.394, 5.664], [5.228, 4.973, 10.1], [7.718, 2.235, 11.871], [9.815, 1.931, 7.397], [0.899, 1.515, 5.297], [1.363, 0.052, 14.885], [9.45, 4.824, 7.726], [9.256, 0.728, 8.335], [8.181, 7.773, 7.824], [7.981, 8.925, 5.457], [3.401, 5.204, 11.971], [5.632, 0.986, 12.59], [8.751, 1.072, 5.18], [1.49, 7.948, 12.362], [6.656, 7.941, 10.242], [0.964, 2.886, 9.571], [1.365, 3.69, 20.971], [7.028, 9.1, 24.391], [8.415, 7.389, 19.277], [8.778, 6.516, 23.292], [5.275, 1.265, 23.289], [3.102, 4.597, 20.606], [5.276, 6.514, 23.293], [5.058, 3.897, 20.695], [7.1, 4.501, 20.79], [2.357, 8.204, 13.717], [8.668, 3.503, 18.339], [1.088, 7.202, 17.491], [1.775, 10.395, 24.76], [5.734, 3.058, 17.538], [0.031, 5.108, 22.813], [3.82, 9.84, 15.817], [0.027, 9.103, 24.392], [1.776, 6.515, 23.296], [0.023, 10.357, 22.808], [1.799, 6.224, 21.208], [3.274, 3.072, 19.034], [3.524, 10.352, 22.805], [0.027, 3.851, 24.394], [7.028, 2.378, 23.002], [1.774, 2.701, 24.817], [5.225, 0.994, 21.094], [10.485, 5.327, 20.679], [0.132, 0.301, 19.228], [9.23, 3.671, 20.494], [8.778, 7.952, 24.819], [4.823, 8.696, 20.893], [5.276, 10.393, 24.762], [7.141, 0.071, 20.689], [0.028, 7.633, 23.001], [5.471, 0.31, 18.642], [0.282, 2.879, 18.595], [8.774, 10.394, 24.766], [3.284, 10.162, 20.709], [8.778, 1.265, 23.291], [3.527, 9.101, 24.39], [1.857, 7.64, 19.54], [1.776, 7.955, 24.82], [8.808, 1.07, 21.152], [5.741, 7.751, 18.788], [7.028, 10.351, 22.806], [3.526, 7.627, 23.004], [7.613, 8.751, 20.502], [8.63, 6.119, 21.152], [5.814, 6.409, 21.024], [4.734, 9.308, 17.489], [0.026, 2.385, 22.999], [5.18, 2.276, 19.329], [1.139, 4.804, 16.549], [7.028, 7.628, 23.002], [8.774, 5.143, 24.763], [1.961, 3.087, 17.388], [7.107, 2.671, 19.715], [10.34, 10.498, 16.753], [5.277, 2.701, 24.816], [3.523, 5.1, 22.81], [0.163, 1.979, 20.478], [1.927, 1.147, 21.105], [7.024, 5.102, 22.808], [3.526, 2.378, 23.002], [5.274, 5.142, 24.766], [3.525, 3.849, 24.393], [8.778, 2.702, 24.819], [1.774, 1.267, 23.288], [3.152, 9.119, 18.761], [5.277, 7.952, 24.816], [7.027, 3.849, 24.391], [1.776, 5.144, 24.772], [7.584, 4.338, 15.069], [5.707, 8.129, 16.202], [6.646, 6.727, 16.474], [2.866, 9.71, 14.403], [0.658, 2.281, 15.866], [10.372, 7.326, 19.815], [8.746, 9.403, 18.331], [7.5, 5.2, 19.031], [5.157, 3.994, 16.481], [3.759, 6.608, 19.767], [5.07, 7.4, 20.116], [7.304, 5.882, 15.05], [9.557, 0.144, 18.152], [1.03, 0.844, 16.148], [2.16, 1.005, 17.186], [5.357, 5.47, 16.919], [8.048, 7.116, 17.353], [1.932, 8.877, 21.038], [0.788, 5.733, 17.685], [8.258, 3.836, 13.893], [3.693, 3.671, 16.267], [9.899, 5.355, 18.297], [8.187, 3.961, 16.454], [1.727, 5.338, 18.92], [5.498, 3.623, 12.281], [8.667, 1.389, 18.05], [6.022, 3.759, 15.193]]}, "structure_after_r2SCAN": {"cell_angstrom": [10.5, 10.5, 30.0], "elements": "Si O Si Si Si O O O O Si O O Si O O O O O Si O O Si O O Si Si O Si O Si O O O O Si O O Si O Si O O O Si Si O Si Si Si O Si O O O Si O O O O O O O O Si O O O O O Si O O O Hf Hf Hf Hf Hf Hf O Hf O Hf O O O O O Hf Hf O O O O Hf O O O Hf O O O O O Hf O O O O Hf Hf Hf Hf O O O O O O O O Hf O Hf O O O Hf O O O O Hf O O O O Hf O Hf O O Hf O P O Ge Ge O O O O P O P O P P O O O O P O O O O O O O O", "tags": "111101100011101111100011001001100010010001111001001111000110010000110111121221211111212122211222211112121211212212112211112112211122112222221222111111111111111111111111111", "positions_angstrom": [[9.058, 8.734, 11.755], [8.533, 10.251, 11.894], [6.414, 7.666, 11.849], [2.253, 7.227, 9.506], [8.864, 7.868, 6.339], [10.259, 1.806, 11.689], [1.578, 5.866, 10.124], [5.533, 2.681, 6.676], [7.373, 4.471, 6.036], [2.384, 2.802, 8.892], [3.383, 10.615, 12.828], [9.318, 3.9, 10.306], [4.98, 4.972, 11.676], [10.433, 10.126, 8.567], [4.569, 10.158, 10.492], [8.68, 1.193, 9.726], [9.16, 8.207, 10.216], [3.263, 1.736, 9.706], [7.955, 7.47, 9.399], [9.747, 3.645, 5.387], [7.304, 3.575, 8.48], [9.928, 2.061, 5.768], [5.814, 6.223, 12.253], [0.04, 8.749, 12.368], [4.35, 5.27, 8.796], [6.373, 3.944, 7.187], [2.248, 8.178, 10.889], [0.784, 9.171, 7.555], [3.167, 4.187, 8.677], [1.834, 5.354, 11.665], [1.002, 4.025, 11.958], [6.188, 0.344, 5.658], [8.029, 0.079, 7.503], [1.421, 7.861, 8.241], [0.125, 3.18, 10.921], [2.064, 2.247, 7.429], [4.922, 0.519, 8.01], [6.156, 2.214, 11.722], [10.311, 8.581, 6.418], [8.949, 4.845, 6.169], [3.718, 6.763, 8.876], [1.243, 6.464, 12.653], [7.911, 7.836, 12.484], [8.539, 4.496, 9.038], [4.66, 0.956, 9.538], [1.906, 10.106, 6.872], [2.13, 1.106, 6.295], [8.802, 1.221, 11.332], [5.07, 1.144, 6.51], [5.334, 5.141, 7.528], [4.772, 10.192, 12.097], [5.388, 8.756, 12.491], [5.788, 1.933, 10.159], [7.962, 5.884, 9.6], [7.746, 10.481, 5.897], [3.649, 1.097, 5.712], [9.071, 6.394, 5.664], [5.229, 4.95, 10.093], [7.738, 2.274, 11.878], [9.815, 1.931, 7.397], [0.899, 1.515, 5.297], [1.242, 0.494, 14.684], [9.45, 4.824, 7.726], [9.256, 0.728, 8.335], [8.181, 7.773, 7.824], [7.981, 8.925, 5.457], [3.403, 5.156, 11.97], [5.731, 0.9, 12.561], [8.751, 1.072, 5.18], [1.478, 8.026, 12.366], [6.595, 7.912, 10.222], [0.992, 2.908, 9.617], [1.03, 4.028, 20.773], [6.701, 9.425, 24.214], [8.172, 7.784, 19.091], [8.451, 6.841, 23.115], [4.949, 1.589, 23.112], [2.784, 4.918, 20.426], [4.949, 6.838, 23.116], [4.742, 4.22, 20.517], [6.782, 4.828, 20.608], [2.236, 8.477, 13.739], [8.348, 3.808, 18.179], [0.719, 7.589, 17.355], [1.448, 10.72, 24.583], [5.296, 3.346, 17.33], [-0.296, 5.432, 22.636], [3.587, 10.26, 15.763], [-0.3, 9.428, 24.215], [1.449, 6.839, 23.119], [-0.303, 10.682, 22.63], [1.484, 6.533, 21.011], [2.937, 3.425, 18.873], [3.198, 10.677, 22.628], [-0.3, 4.176, 24.216], [6.701, 2.702, 22.824], [1.448, 3.026, 24.64], [4.863, 1.349, 20.929], [10.15, 5.662, 20.509], [-0.05, 0.657, 19.032], [8.893, 4.002, 20.332], [8.451, 8.277, 24.642], [4.515, 9.02, 20.746], [4.949, 10.718, 24.585], [6.802, 0.49, 20.47], [-0.299, 7.958, 22.824], [5.324, 0.63, 18.553], [-0.074, 3.242, 18.413], [8.448, 10.718, 24.589], [2.962, 10.501, 20.549], [8.451, 1.59, 23.114], [3.2, 9.425, 24.213], [1.568, 7.982, 19.374], [1.45, 8.279, 24.643], [8.504, 1.418, 20.975], [5.43, 8.073, 18.637], [6.702, 10.675, 22.629], [3.199, 7.952, 22.827], [7.315, 9.19, 20.207], [8.297, 6.471, 20.962], [5.508, 6.737, 20.859], [4.517, 9.666, 17.385], [-0.3, 2.71, 22.822], [4.837, 2.626, 19.158], [0.653, 5.208, 16.338], [6.701, 7.952, 22.825], [8.447, 5.468, 24.586], [1.617, 3.563, 17.22], [6.778, 2.971, 19.524], [10.156, 10.929, 16.53], [4.95, 3.026, 24.639], [3.196, 5.425, 22.633], [-0.157, 2.313, 20.304], [1.604, 1.481, 20.95], [6.698, 5.426, 22.631], [3.199, 2.703, 22.825], [4.948, 5.467, 24.589], [3.199, 4.174, 24.216], [8.452, 3.026, 24.642], [1.447, 1.591, 23.111], [2.895, 9.481, 18.614], [4.95, 8.277, 24.639], [6.7, 4.174, 24.214], [1.45, 5.469, 24.595], [7.236, 4.657, 14.923], [5.396, 8.458, 16.05], [6.327, 7.055, 16.334], [2.713, 10.039, 14.305], [0.431, 2.703, 15.634], [10.101, 7.661, 19.712], [8.735, 9.618, 18.056], [7.161, 5.481, 18.848], [4.79, 4.371, 16.321], [3.451, 6.936, 19.613], [4.761, 7.731, 19.964], [7.012, 6.206, 14.935], [9.39, 0.455, 17.948], [0.849, 1.283, 15.938], [1.931, 1.487, 17.017], [5.061, 5.808, 16.827], [7.726, 7.447, 17.208], [1.626, 9.199, 20.872], [0.414, 6.119, 17.511], [7.896, 4.149, 13.744], [3.31, 4.166, 16.086], [9.558, 5.735, 18.208], [7.818, 4.233, 16.304], [1.45, 5.639, 18.637], [5.44, 3.548, 12.26], [8.389, 1.624, 17.946], [5.65, 4.144, 15.031]]}, "run_times": ["melt and quench of 2 cells with the learned potential PET-MAD, 64 runs (171 atoms): 2,592 to 8,457 s each on 4 vCPUs (AMD EPYC, Intel Xeon).", "r²SCAN relaxation, 127 runs (171 atoms): 116 to 1,870 s each on 16 vCPUs (AMD EPYC, Intel Xeon).", "HSE06 single point, 4 runs (171 atoms): 499 to 594 s each on 16 vCPUs (AMD EPYC)."]}